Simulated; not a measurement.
{"formula": "BaS", "space_group": "Fm-3m", "property": "relaxed structure and ground state", "method": {"name": "r²SCAN+rVV10", "program": "dft", "in_general": "The crystal is relaxed with density functional theory in a plane-wave PAW code, using r²SCAN+rVV10, with spin. That is r²SCAN, a meta-GGA functional, with the nonlocal rVV10 term for dispersion forces. DFT starts from a learned potential's guess (PET-MAD or PET-OMat) where that lies near the starting structure, and from the starting structure too where the guess goes far. A few collinear magnetic orders are tried wherever a moment survives, and the relaxation keeps the starting symmetry unless such an order lowers it. All this is at 0 K, for perfectly ordered crystals, without zero-point energy, spin–orbit coupling or a Hubbard U."}, "values": {"volume_Å3_per_atom": 32.65, "density_g_per_cm3": 4.31, "formation_energy_eV_per_atom": -2.449, "cohesive_energy_eV_per_atom": 5.1, "band_gap_eV": 2.5, "least_direct_gap_eV": 2.61, "magnetic_order": "none"}, "structure": {"cell": {"a": 6.392}, "sites": [["Ba", "4a", 0, 0, 0], ["S", "4b", 0.5, 0.5, 0.5]], "relaxed_in": "r²SCAN+rVV10", "starting_structure": "a measured one from the Crystallography Open Database", "before_relaxation": {"space_group": "Fm-3m", "cell": {"a": 6.388}, "sites": [["Ba", "4a", 0, 0, 0], ["S", "4b", 0.5, 0.5, 0.5]]}}, "measured": ["Measured at an unlisted temperature: a = 6.388 Å (Wyckoff, Crystal Structures, volume 1, 1963; COD 9008600). The relaxed volume is 0.2% larger."], "notes_on_the_results": {"notes": ["Relaxed BaS: space group Fm-3m, 2 atoms in the primitive cell, 32.65 Å³ per atom, 4.31 g/cm³", "Neighbours: Ba has 6 S at 3.20 Å [BaS₆ octahedron]. S has 6 Ba at 3.20 Å.", "Formation energy: −2.449 eV per atom, from bcc Ba (space group Im-3m) and orthorhombic S₈ (space group Fddd).", "Magnetism: no moments survive from a start with parallel spins.", "Band gap (r²SCAN+rVV10): 2.50 eV, indirect, from Γ to X. The least direct gap is 2.61 eV, at X."]}, "run_times": {"this_calculation": ["r²SCAN+rVV10 single point, 2 runs (2 atoms): 6 s (8×8×8 k-mesh) and 13 s (5×5×5 k-mesh, spin-polarised) on 4 vCPUs (Intel Xeon).", "r²SCAN+rVV10 relaxation (2 atoms, 5×5×5 k-mesh, 4 steps): 8 s on 4 vCPUs (Intel Xeon).", "r²SCAN+rVV10 single point with band energies, 3 runs (2 atoms, 5×5×5 k-mesh): from 2 s (bands at 6 k-points) to 6 s (bands at 12 k-points) on 4 vCPUs (Intel Xeon), summing to 12 s.", "Together these used 2.6 vCPU-minutes."]}}